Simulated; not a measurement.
{"formula": "Y3ScO6", "space_group": "Cmc2_1", "property": "electric field gradients and quadrupole couplings", "method": {"name": "r²SCAN", "program": "dft", "known_error": "In our tests on 74 crystals, 83 quadrupole couplings of various elements lay typically 10% from the measured ones, and within 25% four times in five, though small ones can be far off."}, "notes": ["The gradients are for atoms at rest. Vzz is the tensor's principal value of largest size. A coupling is the size of eQVzz/h, for the isotope's tabulated quadrupole moment Q (Stone, IAEA, INDC(NDS)-0833, 2021). A site's number counts its element's sites in the structure's order.", "The remaining notes are on the crystal's structure and ground state.", "The gap in r²SCAN is typically 20 to 30% too narrow, by our tests."], "caution": "Some of these results are doubtful; see the notes after them.", "structure": {"cell": {"a": 8.909, "b": 10.938, "c": 5.533}, "sites": [["Y", "4a", 0, 0.1028, 0], ["Y", "8b", 0.1998, 0.3874, 0.053], ["Sc", "4a", 0, 0.3388, 0.57], ["O", "4a", 0, 0.2775, 0.2254], ["O", "4a", 0, 0.4825, 0.8346], ["O", "8b", 0.1557, 0.2477, 0.7494], ["O", "8b", 0.1608, 0.0147, 0.2743]], "relaxed_in": "r²SCAN", "starting_structure": "a calculated one from the Alexandria database"}, "values": {"sites": {"Y1": {"Vzz_1e21_V_per_m2": -6.11, "asymmetry": 0.06}, "Y2": {"Vzz_1e21_V_per_m2": 9.92, "asymmetry": 0.66}, "Sc": {"Vzz_1e21_V_per_m2": -6.24, "asymmetry": 0.9, "Vzz_axis": "along c", "isotope": "45Sc", "quadrupole_coupling_size_MHz": 33.2, "highest_NQR_line_MHz": 6.49}, "O1": {"Vzz_1e21_V_per_m2": -1.19, "asymmetry": 0.67, "isotope": "17O", "quadrupole_coupling_size_MHz": 0.736, "highest_NQR_line_MHz": 0.206}, "O2": {"Vzz_1e21_V_per_m2": -2.41, "asymmetry": 0.47, "isotope": "17O", "quadrupole_coupling_size_MHz": 1.49, "highest_NQR_line_MHz": 0.43}, "O3": {"Vzz_1e21_V_per_m2": 1.28, "asymmetry": 0.84, "isotope": "17O", "quadrupole_coupling_size_MHz": 0.792, "highest_NQR_line_MHz": 0.215}, "O4": {"Vzz_1e21_V_per_m2": -1.1, "asymmetry": 0.16, "isotope": "17O", "quadrupole_coupling_size_MHz": 0.68, "highest_NQR_line_MHz": 0.203}}}, "ground_state": {"method": "r²SCAN", "program": "dft", "energy_above_hull_meV_per_atom": 66, "magnetic_order": "none"}, "notes_on_the_results": {"notes": ["Where the asymmetry is near 1, Vzz's sign and axis say little.", "The remaining notes are on the crystal's structure and ground state.", "The crystal lies 66 meV per atom above another structure of this formula, one built by analogy with a form of Ho₃ScO₆, in space group R-3."]}, "run_times": {"this_property": ["r²SCAN single point with electric field gradients (20 atoms, 180 k-points): 34 s on 4 vCPUs (AMD EPYC)."]}}